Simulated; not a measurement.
{"formula": "CsO2", "space_group": "I4/mmm", "property": "relaxed structure and ground state", "method": {"name": "vdW-DF-cx", "program": "VASP 6.6.1", "in_general": "The crystal is relaxed with density functional theory in VASP, a plane-wave PAW code, using vdW-DF-cx, a nonlocal van der Waals functional, with spin. DFT starts from a learned potential's guess (PET-MAD or PET-OMat) where that lies near the starting structure, and from the starting structure too where the guess goes far. A few collinear magnetic orders are tried wherever a moment survives, and the relaxation keeps the starting symmetry unless such an order lowers it. All this is at 0 K, for perfectly ordered crystals, without zero-point energy, spin–orbit coupling or a Hubbard U. VASP gives the energies, forces and stresses, and our own optimiser moves the atoms and the cell, with the stress corrected for the finite cutoff.", "caveats": ["The ground state's runs didn't search the filling of the open d or f shell, so a state of lower energy, perhaps with a gap, may have been missed."]}, "structure": {"cell": {"a": 4.342, "c": 7.252}, "sites": [["Cs", "2a", 0, 0, 0], ["O", "4e", 0, 0, 0.4075]], "relaxed_in": "vdW-DF-cx", "starting_structure": "a calculated one from the Materials Project", "before_relaxation": {"space_group": "I4/mmm", "cell": {"a": 4.366, "c": 7.254}, "sites": [["Cs", "2a", 0, 0, 0], ["O", "4e", 0, 0, 0.4077]]}}, "values": {"volume_Å3_per_atom": 22.78, "density_g_per_cm3": 4.01, "formation_energy_eV_per_atom": -0.982, "band_gap_eV": 0.0, "magnetic_order": "ferromagnetic", "net_spin_moment_μB_per_formula_unit": 1.0, "largest_atomic_spin_moment_μB": 0.33}, "notes_on_the_results": {"notes": ["Relaxed CsO₂: space group I4/mmm, 3 atoms in the primitive cell, 22.78 Å³ per atom, 4.01 g/cm³", "Neighbours: Cs has 10 O (2 at 2.95 and 8 at 3.14 Å). O has 1 O at 1.34 Å and 5 Cs (1 at 2.95 and 4 at 3.14 Å).", "Formation energy: −0.982 eV per atom, from bcc Cs (space group Im-3m) and O₂ molecules.", "Magnetism: ferromagnetic, with a net moment of 1.00 μB per formula unit (μ₀M = 0.171 T). The moments within atomic spheres, whose radii are about 0.4 of each atom's shortest bond and so grow with it, are O 0.33 μB.", "This is the lowest state found from six collinear starts. On the structure relaxed from parallel spins, rougher runs with fewer k-points give the states these energies in meV per O, by the share of O–O pairs that are opposed: parallel, 0; half at 3.83 Å, half at 4.34 Å and half at 7.33 Å, +18.1; half at 3.83 Å, all at 4.34 Å and all at 7.33 Å, +28; all at 3.83 Å, none at 4.34 Å and none at 7.33 Å, +43. With each relaxed and with the full k-points, the best other state lies 7.7 meV per O higher. The list leaves out further states, from +61 up.", "Band gap (vdW-DF-cx): none, so it is a metal. The density of states at the Fermi level, averaged over about 0.1 eV, is 1.22 per eV per atom. Its spin polarisation is 100%, in favour of the minority spin. It is a half-metal: the majority spin has a gap of 4.57 eV, with the Fermi level 0.85 eV above the gap's lower edge. But its O₂ or O₃ groups have unpaired electrons, which vdW-DF-cx spreads into a band. The superoxides of K, Rb and Cs are really insulators (Kováčik et al., 2012, arXiv:1206.1423), and this crystal may well be one too."]}, "run_times": {"this_calculation": ["VASP, vdW-DF-cx single point, 10 runs: from 16 s (3 atoms, 75 k-points, spin-polarised, light settings) to 15 min (12 atoms, 128 k-points, spin-polarised, light settings) on 16 vCPUs, summing to 25 min.", "The learned potential PET-OMat, finite-difference Hessian to precondition DFT's relaxation, 4 runs: from 9 s (3 atoms) to 11 s (6 atoms) on 4 vCPUs (AMD EPYC), summing to 40 s.", "VASP, vdW-DF-cx relaxation, 4 runs (spin-polarised): from 78 s (3 atoms, 7×7×7 k-mesh, 4 steps) to 12 min (6 atoms, 144 k-points, 6 steps) on 16 vCPUs, summing to 21 min.", "VASP, vdW-DF-cx single point with band energies (3 atoms, 12×12×12 k-mesh, bands at 166 k-points, spin-polarised): 41 s on 16 vCPUs (AMD EPYC).", "Together these used 13 vCPU-hours."]}}